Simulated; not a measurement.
{"formula": "Cs2NaTbCl6", "space_group": "Fm-3m", "property": "Bader charges", "method": {"name": "r²SCAN+rVV10, with Bader's analysis of the density", "program": "our DFT code", "known_error": "In our tests on ten compounds of lanthanides with 4f in the core, our DFT code's charge on the lanthanide was 0.03 to 0.08 e higher than VASP's, and no other element's differed by more."}, "notes": ["A Bader charge is not an oxidation state: in a salt it's usually smaller, and in an alloy it also counts how the atoms share the space.", "Our own script averages the atoms' charges, and gives any maximum of the density on a bond between two like atoms of a non-metal or metalloid to those atoms.", "The remaining notes are on the crystal's structure and ground state.", "Tb is calculated as trivalent, with its 4f electrons held in the core, so their moment and levels are left out. Its PAW file is pslibrary's, regenerated with an added f projector that was set by agreement with VASP.", "The gap in r²SCAN+rVV10 is usually too narrow, but the 4f levels that are left out, above all Pr's and Tb's, can really lie inside a wide gap, and make the real one narrower still."], "values": {"mean_charges_e": {"Cs": 0.88, "Na": 0.88, "Tb": 2.11, "Cl": -0.79}, "mean_basin_volumes_Å3": {"Cs": 38.7, "Na": 8.5, "Tb": 15.1, "Cl": 33.6}}, "structure": {"cell": {"a": 10.658}, "sites": [["Cs", "8c", 0.25, 0.25, 0.25], ["Na", "4a", 0, 0, 0], ["Tb", "4b", 0.5, 0.5, 0.5], ["Cl", "24e", 0.2535, 0, 0]], "relaxed_in": "r²SCAN+rVV10", "starting_structure": "a calculated one from the Materials Project"}, "ground_state": {"method": "r²SCAN+rVV10", "program": "our DFT code", "energy_above_hull_meV_per_atom": 0, "magnetic_order_without_4f_moments": "none"}, "run_times": {"this_property": ["Our DFT code, r²SCAN+rVV10 single point with Bader charges (10 atoms, 5×5×5 k-mesh): 17 s on 4 vCPUs (AMD EPYC)."]}}